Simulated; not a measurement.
{"formula": "Bi2Te3", "space_group": "R-3m", "property": "thermal expansion", "method": {"name": "the quasi-harmonic approximation to first order (Grüneisen's relation), by finite displacements in r²SCAN+rVV10", "program": "The DFT code for the forces and stresses, with our own scripts for the phonons and their sums", "known_error": "In our test of r²SCAN+rVV10 on four simple layered crystals, none of them a halide, a metal or a magnet, the mean coefficient was up to 15% from the measured one, and an axis's up to a third."}, "notes": ["The phonons are frozen waves at the 8 distinct wavevectors of a superlattice 17.6 Å across, in supercells of up to 20 atoms, with the crystal pulled and pushed by up to 0.8%. The modes that bend and part the layers lie in a small part of the zone, so our own scripts interpolate the force constants to a dense mesh, leaving out the long-range field of any polar mode.", "The modes and the stiffness are kept as at 0 K, so above 300 K a real crystal's coefficient usually rises further than these do.", "The full quasi-harmonic approximation, which lets the crystal soften as it swells, tends to overshoot in insulators. Here the full approximation takes each frequency as a straight line in the strain. In our test on seven cubic crystals, a fifth to a third of its rise over the first-order value came from that simplification.", "The listed modes are at the volume of 0 K, and their Grüneisen parameters are for pressure from all sides. A single mode's is less sure than a group's, above all at a low frequency.", "Left out are defects, melting and other changes of phase, and any anharmonicity beyond the modes' shift with strain.", "A mean coefficient is over the directions, and at one temperature unless a range is named. The bulk moduli are Reuss's bound. Those at 0 and 300 K are the static lattice's at those temperatures' volumes, so they have only the softening that comes from swelling. The modes are grouped by frequency, and their Grüneisen parameters are weighted by heat capacity. Those, the thermal pressures and any compliances are at the volume of 0 K with zero-point motion, and the mean coefficient is the thermal pressure over three times the modulus there.", "Wavevectors q are in the reciprocal axes of the conventional cell.", "The vibrations are calculated without spin–orbit coupling, which can shift them with such heavy atoms.", "The remaining notes are on the crystal's structure and ground state.", "The ground state's two gaps alone don't show whether spin–orbit coupling has inverted the bands.", "Without spin–orbit coupling, the gap in r²SCAN+rVV10 of a compound of Pb, Bi or Po can be far wider than the real one, as it is in PbTe and Bi₂Te₃.", "With spin–orbit coupling a gap in r²SCAN+rVV10 is usually too narrow, unless the bands are inverted, so it needn't be nearer the real one than the gap without."], "caution": "Some of these results are doubtful; see the notes after them.", "structure": {"cell": {"a": 4.393, "c": 31.468}, "sites": [["Bi", "6c", 0, 0, 0.3982], ["Te", "3a", 0, 0, 0], ["Te", "6c", 0, 0, 0.2141]], "relaxed_in": "r²SCAN+rVV10", "starting_structure": "a measured one from the Crystallography Open Database"}, "values": {"mean_linear_expansion_at_300_K_1e-6_per_K": 13.3, "expansion_by_axis_at_300_K_1e-6_per_K": {"a": 12.5, "b": 12.5, "c": 14.9}, "thermal_pressure_by_axis_at_300_K_MPa_per_K": {"a": 1.4, "b": 1.4, "c": 0.93}, "compliances_at_0_K_per_TPa": {"S11 + S12": 14.9, "S13": -8.58, "S33": 41.6}, "mean_linear_expansion_by_temperature_1e-6_per_K": {"100 K": 12.0, "200 K": 13.1, "300 K": 13.3, "400 K": 13.4, "500 K": 13.4, "700 K": 13.4, "1000 K": 13.5, "1300 K": null}, "mean_linear_expansion_from_300_to_1000_K_1e-6_per_K": 13.4, "fully_quasi_harmonic_expansion_at_300_K_1e-6_per_K": 15.1, "mean_gruneisen_parameter_at_300_K": 0.93, "mean_frequency_by_third_of_the_modes_cm-1": {"lowest": 43, "middle": 83, "highest": 117}, "gruneisen_parameter_by_third_of_the_modes": {"lowest": 0.7, "middle": 1.4, "highest": 0.6}, "part_of_mean_expansion_by_third_of_the_modes_1e-6_per_K": {"lowest": 3.5, "middle": 6.8, "highest": 3.0}, "thermal_pressure_at_300_K_MPa_per_K": 1.1, "zero_point_swelling_percent_of_volume": 0.23, "volume_at_300_K_Å3_per_atom": 35.49, "density_at_300_K_g_per_cm3": 7.49, "static_bulk_modulus_GPa": 28, "bulk_modulus_at_0_K_GPa": 27, "bulk_modulus_at_300_K_GPa": 24, "heat_capacity_at_constant_pressure_at_300_K_J_per_K_mol_atoms": 24.9, "specific_heat_at_300_K_J_per_g_K": 0.155, "calculated_wavevectors": [{"at": "Γ", "modes_as_cm-1_and_gruneisen_parameter": [[38, 1.6], [38, 1.6], [61, 1.8], [64, 1.6], [64, 1.6], [103, 0.4], [103, 0.4], [109, 0.2], [110, 1.0], [110, 1.0], [135, 0.2], [145, 0.4]]}, {"at": "q = (0, 0, 3/2)", "modes_as_cm-1_and_gruneisen_parameter": [[15, 6.7], [15, 6.7], [23, 7.8], [36, 0.8], [36, 0.8], [55, 0.6], [77, 2.9], [77, 2.9], [105, 0.8], [105, 0.8], [106, 0.5], [106, 0.5], [117, 0.7], [144, 0.6], [146, 0.4]]}, {"at": "q = (0, 1/4, 1/2)", "modes_as_cm-1_and_gruneisen_parameter": [[29, 0.2], [29, 0.7], [39, 0.2], [43, 1.1], [58, 1.2], [61, 1.3], [74, 2.3], [74, 2.3], [96, 0.9], [99, 0.6], [105, 1.0], [112, 0.5], [121, 0.6], [127, 0.5], [134, 0.4]]}, {"at": "q = (1/4, 0, 1)", "modes_as_cm-1_and_gruneisen_parameter": [[30, 0.6], [31, 1.5], [40, 1.0], [43, 0.9], [54, 0.4], [60, 0.9], [74, 2.3], [77, 2.8], [97, 1.0], [102, 0.6], [103, 1.1], [114, 0.7], [119, 0.4], [127, 0.5], [134, 0.4]]}, {"at": "q = (1/2, 0, 1/2)", "modes_as_cm-1_and_gruneisen_parameter": [[32, 0.3], [37, -0.2], [52, 1.0], [52, 1.0], [57, 0.5], [70, 0.6], [74, 2.2], [84, 2.0], [99, 1.0], [101, 0.5], [102, 1.4], [104, 0.8], [110, 0.9], [119, 0.4], [132, 0.5]]}, {"at": "q = (0, 1/2, 1)", "modes_as_cm-1_and_gruneisen_parameter": [[34, 1.2], [39, 0.8], [49, 0.4], [51, 0.8], [56, 0.4], [71, 0.7], [79, 2.4], [82, 1.9], [95, 0.7], [100, 0.9], [104, 0.9], [108, 1.2], [109, 0.7], [121, 0.7], [131, 0.4]]}, {"at": "q = (1/4, 1/4, 0)", "modes_as_cm-1_and_gruneisen_parameter": [[37, 0.5], [39, -0.1], [53, 0.1], [55, 0.7], [59, 1.2], [68, 0.8], [72, 2.5], [80, 2.0], [94, 0.9], [105, 0.7], [106, 1.1], [108, 0.5], [116, 0.6], [116, 0.8], [120, 0.6]]}, {"at": "q = (1/4, 1/4, 3/2)", "modes_as_cm-1_and_gruneisen_parameter": [[38, 0.8], [42, 0.9], [53, 0.3], [54, 0.2], [57, 0.8], [66, 0.6], [75, 2.9], [82, 2.0], [96, 1.1], [103, 0.7], [107, 0.9], [110, 0.8], [113, 0.5], [118, 0.7], [120, 0.6]]}]}, "measured": ["The measured bulk modulus is 37.4 GPa, at room temperature (quoted by Chen et al., Applied Physics Letters, 2011).", "The measured linear thermal expansion is 21 × 10⁻⁶/K, along c, at room temperature (quoted by Chen et al., arXiv:1112.1608, 2011).", "The measured linear thermal expansion is 14 × 10⁻⁶/K, in the basal plane, at room temperature (quoted by Chen et al., arXiv:1112.1608, 2011).", "The measured Grüneisen parameter is 1.5, at 295 K, from expansion, compressibility and heat capacity, on a powder (Bessas et al., Physical Review B, 2012).", "Measured: Grüneisen parameter 1.6 (average over Brillouin zone).", "Measured: bulk modulus 28.1 GPa (powder, equation-of-state fit below 3.2 GPa).", "Measured: bulk modulus 32.5 GPa (alpha, rhombohedral tetradymite).", "Measured: density 7.7 g/cm³ (tetradymite).", "Measured: density 7.65 g/cm³ (tellurobismuthite).", "Measured: heat capacity 28.8 cal/(mol K) (298 K).", "Measured: heat capacity 124.5 J/(mol K) (298 K).", "Measured: heat capacity 28.8 cal/(mol K), or 24.1 J/(K·mol of atoms) (298 K).", "Measured: linear thermal expansion coefficient 16 10⁻⁶/K (tetradymite, 300 K).", "Measured: linear thermal expansion coefficient 14 10⁻⁶/K (in the basal plane, 295 K).", "Measured: linear thermal expansion coefficient 21 10⁻⁶/K (along c, 295 K).", "Measured: linear thermal expansion coefficient 12.9 10⁻⁶/K (in the basal plane, 300 K).", "Measured: volume 33.87 Å³/atom (diffraction).", "Measured: volume 33.95 Å³/atom (diffraction)."], "ground_state": {"method": "r²SCAN+rVV10", "program": "dft", "energy_above_hull_meV_per_atom": 0, "magnetic_order": "none"}, "notes_on_the_results": {"notes": ["As a check, a set that samples the zone more coarsely (the 4 distinct wavevectors of a superlattice 8.8 Å across, in supercells of up to 10 atoms) gives a mean coefficient of 13.7 × 10⁻⁶/K and a mean Grüneisen parameter of 0.96. Along an axis the two sets' coefficients differ by up to 1.5 × 10⁻⁶/K.", "By 1300 K its length along an axis has changed by over 1.7%, beyond which this first-order theory isn't trusted. At face value, and if the crystal stays solid, its mean coefficient is 13.5 × 10⁻⁶/K at 1300 K, which isn't counted as a result.", "In the coarser set of wavevectors, the Grüneisen parameters of the groups of modes differ by up to 0.42, and their mean frequencies by up to 4%.", "Modes with a negative Grüneisen parameter cancel under 1% of what the rest adds to the mean coefficient. In the coarser set that share is 0%.", "In DFT the crystal has no imaginary mode at the wavevectors that were calculated for these numbers, at the volume that it has at rest. It is stable throughout the zone in the learned potentials PET-OMAD and PET-MAD, on structures that the potentials relaxed and DFT didn't.", "A separate calculation of its harmonic spectrum, by frozen waves, found no imaginary mode at its own wavevectors.", "The remaining notes are on the crystal's structure and ground state.", "Learned potentials relaxed some other structures of this formula and put them higher, and DFT didn't calculate them, so one may still be lower."]}, "run_times": {"this_property": ["The learned potential PET-OMAD, relaxation, and quasi-harmonic phonons in supercells (5-atom unit cell): 77 s on 4 vCPUs (AMD EPYC).", "The learned potential PET-MAD, relaxation, and quasi-harmonic phonons in supercells (5-atom unit cell): 44 s on 4 vCPUs (AMD EPYC).", "The learned potential PET-OMat, relaxation and elastic constants (5 atoms): 17 s on 4 vCPUs (AMD EPYC).", "r²SCAN+rVV10 single point, 14 runs (5 atoms, 392 k-points): 7 to 12 s each on 4 vCPUs (AMD EPYC), summing to 2.3 min.", "r²SCAN+rVV10 single point, 204 runs: from 9 s (5 atoms, 320 k-points) to 77 s (20 atoms, 96 k-points) on 16 vCPUs (AMD EPYC), summing to 1.9 h.", "Together these used 30 vCPU-hours."]}}